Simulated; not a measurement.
{"formula": "Ba2LaFe3O9", "space_group": "P-3m1", "property": "dielectric response", "method": {"name": "PBEsol+U (U = 3.5 eV on Fe) perturbation theory, at 0 K, in its magnetic order and averaged over that order's domains", "program": "dft", "known_error": "In our tests of PBEsol on magnetic insulators, nearly all with a U, the electronic permittivity was typically 17% above the measured one (17 crystals, whose mean errors ran from 5 to 40%), and the static one typically 15% off, mostly too high, and at worst by about 43% (19, many measured at room temperature)."}, "notes": ["The remaining notes are on the crystal's structure and ground state.", "In our tests on oxides, the gap in r²SCAN with a U missed measured ones by 0.5 eV on average, and was about as often too wide as too narrow.", "r²SCAN+U can choose the wrong magnetic order, or give one to a crystal that really has none."], "caution": "Some of these results are doubtful; see the notes after them.", "structure": {"cell": {"a": 5.577, "c": 6.817}, "sites": [["Ba", "2d", "1/3", "2/3", 0.3364], ["La", "1a", 0, 0, 0], ["Fe", "1b", 0, 0, 0.5], ["Fe", "2d", "1/3", "2/3", 0.8317], ["O", "3e", 0.5, 0, 0], ["O", "6i", 0.1639, 0.8361, 0.681]], "relaxed_in": "r²SCAN+U (U = 2.5 eV on Fe)", "starting_structure": "a calculated one from the Materials Project"}, "values": {"static_permittivity": null, "electronic_permittivity": null, "ionic_permittivity": null, "refractive_index": null, "principal_refractive_indices": null, "birefringence": null, "reflectance_below_the_gap": null, "electronic_polarisability_Å3_per_formula_unit": null, "static_permittivity_tensor": null, "electronic_permittivity_tensor": null, "born_charges_e": null, "infrared_active_frequencies_cm-1": null, "permittivity_that_each_adds": null, "other_optical_frequencies_cm-1": null, "highest_polar_longitudinal_frequency_cm-1": null}, "ground_state": {"method": "r²SCAN+U", "program": "dft", "energy_above_hull_meV_per_atom": 19, "magnetic_order": "antiferromagnetic"}, "notes_on_the_results": {"notes": ["In r²SCAN+U the gap is under 0.3 eV, so the crystal was relaxed again in PBEsol+U, with a U of 3.5 eV on Fe. These results are for that crystal, and the structure that is given is the one from which it began. The new cell is 2.1% smaller, and its gap on the k-mesh is 0.15 eV.", "The numbers that follow are only as calculated, and are too unsure to count as results. In PBEsol+U the least direct gap is only 0.20 eV, under our limit of 0.3 eV, below which the response to a field may not be converged. The response to a field didn't converge with the k-points. The DFT code puts the error of ε∞ at 5.3.", "The k-mesh may be coarse for the vibrations. It wasn't refined further, since a small error in their forces would change the static permittivity by under 4%.", "Electronic permittivity ε∞, with the ions held: 29.59 in the plane of a and b and 13.51 along c, with a mean of 24.23. Well below the gap and above the vibrations, the mean gives a refractive index of 4.922, and the birefringence is 1.763, with the lower index for a field along c. The least direct gap is only 0.20 eV in PBEsol+U, whose gaps are usually too narrow, so the electronic permittivity and the figures that grow with it may be too large. In our tests r²SCAN's ε∞ was 7% above measurement in GaAs, but 29% in Cu₂O, whose band edge has d states.", "Born charges in e, as means over directions: Ba +2.79, La +4.38 (principal values +3.53, +4.80 and +4.80), Fe1 +5.68 (principal values +5.31, +5.31 and +6.41), Fe2 +4.72 (principal values +4.05, +5.06 and +5.06), O1 −2.21 (principal values −3.76, −1.56 and −1.32), O2 −3.07 (principal values −5.28, −2.15 and −1.79).", "Static permittivity, with the ions free and the cell held: 75.6 in the plane of a and b and 40.5 along c, with a mean of 63.9. Of the 39.7 that the ions add to the mean permittivity, 14.5 comes from the vibration at 69 cm⁻¹ (kinetic energy 71% La and 20% O), 9.74 from that at 245 cm⁻¹ (51% Fe and 49% O) and 4.10 from that at 265 cm⁻¹ (57% Fe and 39% O).", "Optical vibrations at Γ, without the longitudinal shift, run from 23i to 581 cm⁻¹, and number 42. The lowest optical vibration's kinetic energy is 100% O, and the highest one's 96% O. With the field that a long polar wave brings, the highest frequency in any direction is 596 cm⁻¹.", "The lowest frequency is too near zero to tell whether the crystal would distort, since for such a vibration a real one under 32 cm⁻¹ can't be told from an imaginary one.", "By site, the lowest vibration's kinetic energy is 87% O1 and 13% O2.", "The remaining notes are on the crystal's structure and ground state.", "In its magnetic order, a distortion shifts atoms by up to 0.05 Å, which is averaged out in the structure that is given."]}, "run_times": {"this_property": ["PBEsol+U single point, 6 runs (30 atoms, 36 k-points, spin-polarised): 24 to 87 s each on 4 vCPUs (AMD EPYC), summing to 5.7 min.", "PBEsol+U single point, 2 runs (30 atoms, spin-polarised): 22 s (144 k-points) and 43 s (192 k-points) on 16 vCPUs (AMD EPYC).", "PBEsol+U search for the lowest filling of the orbitals (30 atoms, 9 k-points, spin-polarised, light settings): 23 s on 4 vCPUs (AMD EPYC).", "PBEsol+U relaxation (30 atoms, 81 k-points, spin-polarised, 8 steps): 59 s on 16 vCPUs (AMD EPYC).", "PBEsol+U single point with band energies, 2 runs (30 atoms, 144 k-points, spin-polarised): 26 s (bands at 23 k-points) and 38 s (bands at 57 k-points) on 16 vCPUs (AMD EPYC).", "PBEsol+U DFPT Γ-point phonons, permittivity and Born charges with their ground state (30 atoms, 144 k-points, 432-point k-mesh for the field's response in a reduced basis, spin-polarised): 2.9 h on 32 vCPUs (AMD EPYC).", "PBEsol+U DFPT permittivity and Born charges with their ground state (30 atoms, 605 k-points, 864-point k-mesh for the field's response in a reduced basis, spin-polarised): 47 min on 32 vCPUs (Intel Xeon).", "Together these used 121 vCPU-hours."]}}